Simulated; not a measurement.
{"what": "The least recoil energy that knocks F off a surface, as in sputtering and in the ion step of plasma atomic layer etching", "surface": "bare Ru(0001), then modified (added F: 3 in the cell, or 4.0 per nm²)", "kick": "It's given to the F atom, along the outward normal.", "series": "Other records change the material, its ending, the modifier, its coverage, the kicked atoms or the angle.", "method": "Born–Oppenheimer molecular dynamics in plane-wave PAW DFT, with r²SCAN in VASP, a cutoff of 400 eV and no dipole correction. It has a shifted 2×2 mesh, Gaussian smearing of 0.2 eV, whose free energy it follows, and the PAW files F and Ru.", "search": "The kicked atoms are given one common velocity, and the rest start still, at 0 K. Velocity Verlet moves them on VASP's forces, with no thermostat and a time step that keeps each move under about 0.1 Å. As bonds stretch, the electrons are solved again from spin-polarised starts, and a lower state is taken. A trial near the threshold then goes back to about where that state became the lower. The energy that it still gains is added to the outward motion of the kicked atoms and their ligands. A trial ends once the leading atom has turned back, or has come clear, with whatever it carries, by 2.5 Å more than the covalent radii's sum and at least 4 Å, or by 0.8 Å less once it's over the whole slab and pulled by under 0.2 eV/Å. One that does neither in 1.6 ps or 700 steps, or that nears the slab's next image, counts as not leaving. One that is clear counts as leaving if it has energy to spare. That is its kinetic energy along the normal, less the binding that remains and the numerical drift of the total energy, of which a hot molecule, or one with atoms that weren't kicked, is charged only its rise's share. The binding comes from the slab and the fragment calculated apart, each neutral and as it stands. Kicks are tried until one that takes it off and one that doesn't lie within 6%. That assumes that a stronger kick never does less, which can fail where the atom runs into others or can take them with it. Where that seemed likely, a weaker kick was tried too.", "limits": "This is one site and one direction, and counts only the first flight. What leaves is taken to be neutral, and the electrons stay in their lowest state that was found. Their total spin is free to change, which a real flight may be too quick for, and would then cost more. There are no vibrations, which would spread the threshold, and no spin–orbit coupling, which would lower it for a heavy open-shell atom. It isn't the ion energy at which sputtering begins, since an ion passes on only part of its energy, and that has to be turned outwards.", "check_against_measurements": "Three thresholds in r²SCAN were checked against electron-beam damage. A threshold's largest part is the energy to free an atom, which was checked by 24 elements' cohesive energies, without zero-point or spin–orbit terms. In r²SCAN those are a mean of 0.36 eV (6%) off, and the differences between elements 0.51 eV (25%), of which 94% have the right sign. The three thresholds meet the marks that were set beforehand, but those differences miss theirs, of 20%, so a comparison between elemental solids is rough. Its bonds to other elements weren't checked.", "slab": "Ru₆₀F₃, over 76 Å². The slab was cut from the bulk crystal, with 5 atomic layers. The lowest 2 are held at the bulk's places. The modified layer is the lowest, in r²SCAN+rVV10 in our DFT code, of those that learned potentials proposed after 8,157 trial structures. A plasma leaves a layer that is less ordered, and often thicker. Its lattice is r²SCAN+rVV10's, from our DFT code. Its free atoms were relaxed in r²SCAN in VASP, to a largest force of 0.03 eV/Å.", "threshold_in_r²SCAN": {"eV": 4.2, "between_eV": [4.095, 4.32], "found": "where the spare energy vanishes, by interpolation", "the_F_leaves_just_above_it_as": "F", "ratio_to_the_frozen_removal_energy": 1.01}, "doubts": ["Some of these results are doubtful; see the notes after them."], "the_kicked_atoms": {"about": "In r²SCAN, before the kick. Bonds are judged by distance, up to 1.25 times the covalent radii's sum, but none is counted between a compound's cations, and only one for an H on a non-metal. Bader's charges scatter by about 0.1 e between like atoms.", "kicked_mass_Da": 19.0, "depth_of_the_F_under_the_highest_atom_Å": 0.01, "bonds_to_the_rest_Å": {"F–Ru": [2.25, 2.25, 2.29]}, "Bader_charges_e": {"the_kicked_F": -0.66, "mean_of_the_atoms_that_hold_it": {"Ru": 0.15}}}, "frozen_removal_energy": {"about": "The energy to take the kicked atoms far away with every atom frozen, theirs and the slab's, as single points on the r²SCAN structure. The slab and the free atoms are each neutral, and each the lowest that a few starting spins led to. The other methods start from r²SCAN's electronic states, and only rVV10 has long-range dispersion. Nothing relaxes, so it's more than a desorption energy.", "eV": {"r²SCAN": 4.14, "r²SCAN+rVV10": 4.23, "PBEsol": 4.51, "RPBE": 3.8}, "the_methods": "agree that it costs energy", "spread_eV": 0.71, "spread_%_of_r²SCAN's": 17.2, "moments_in_r²SCAN_μB": {"free F": 1, "the slab that is left": 0.11}}, "trials_in_r²SCAN": [{"kick_eV": 4.095, "outcome": "F comes clear, but would fall back", "after_fs": 72, "steps_calculated": 32, "highest_rise_Å": 2.71, "kinetic_energy_along_the_normal_eV": 0.58, "binding_that_remains_eV": 0.66, "spare_eV": -0.11, "gained_by_changes_of_spin_state_eV": 0.02, "drift_of_the_total_energy_%_of_the_kick": 0.6}, {"kick_eV": 4.32, "outcome": "F leaves", "after_fs": 67, "steps_calculated": 33, "highest_rise_Å": 2.75, "kinetic_energy_along_the_normal_eV": 0.77, "binding_that_remains_eV": 0.66, "spare_eV": 0.12, "gained_by_changes_of_spin_state_eV": 0.01, "drift_of_the_total_energy_%_of_the_kick": -0.2}, {"kick_eV": 6.102, "outcome": "F leaves", "after_fs": 44, "steps_calculated": 32, "highest_rise_Å": 2.68, "kinetic_energy_along_the_normal_eV": 2.59, "binding_that_remains_eV": 0.66, "spare_eV": 1.92, "gained_by_changes_of_spin_state_eV": 0.01, "drift_of_the_total_energy_%_of_the_kick": 0.1}], "the_slowest_flight_that_left": {"about": "In r²SCAN, after the kick of 4.32 eV. The rise, the kinetic energy and the pull are along the normal, for the centre of mass of the kicked atoms with any ligands that hung on them, less any that have broken away. Their moment is that within the PAW spheres, which hold only part of it.", "columns": ["fs", "rise_Å", "kinetic_energy_eV", "the_cell's_potential_energy_eV", "pull_back_eV_per_Å", "moment_μB"], "rows": [[8.33, 0.53, 3.52, 0.79, 2.3, 0.0], [18.15, 1.06, 2.32, 1.98, 2.11, 0.0], [28.22, 1.5, 1.54, 2.75, 1.51, 0.0], [43.21, 2.03, 1.03, 3.24, 0.59, 0.45], [60.78, 2.57, 0.82, 3.47, 0.38, 0.51]], "hardest_pull_eV_per_Å": 2.35, "at_a_rise_of_Å": 0.71, "as_F_comes_clear": {"angle_from_the_normal_deg": 1, "kinetic_energy_of_its_sideways_motion_eV": 0.0, "kinetic_energy_of_the_slab_eV": 0.04, "largest_move_of_an_atom_of_the_slab_Å": 0.06}}, "least_energy_of_a_particle_that_could_give_the_kick": {"about": "By the kinematics of one elastic head-on collision, from the r²SCAN threshold. They hold only for one direct hit from behind the atom, as by an electron that has crossed a thin foil, and aren't thresholds for a plasma's ions.", "an_ion_eV": {"He": 7.31, "Ne": 4.21, "Ar": 4.81, "Kr": 6.97, "Xe": 9.51}, "an_electron_keV": 35.2}, "tests_of_the_method": {"The frozen removal energy in r²SCAN on a shifted 4×4 mesh": {"eV": 4.12, "difference_eV": -0.02, "difference_%": -0.5}}, "structure": {"about": "In Å, with atoms counted from 0.", "cell": [[9.343, 0.0, 0.0], [-4.671, 8.091, 0.0], [0.0, 0.0, 24.1]], "symbols": ["Ru", "Ru", "Ru", "Ru", "Ru", "Ru", "Ru", "Ru", "Ru", "Ru", "Ru", "Ru", "Ru", "Ru", "Ru", "Ru", "Ru", "Ru", "Ru", "Ru", "Ru", "Ru", "Ru", "Ru", "Ru", "Ru", "Ru", "Ru", "Ru", "Ru", "Ru", "Ru", "Ru", "Ru", "Ru", "Ru", "Ru", "Ru", "Ru", "Ru", "Ru", "Ru", "Ru", "Ru", "Ru", "Ru", "Ru", "Ru", "Ru", "Ru", "Ru", "Ru", "Ru", "Ru", "Ru", "Ru", "Ru", "Ru", "Ru", "Ru", "F", "F", "F"], "positions": [[-1.557, 5.394, 2.0], [3.114, 0.0, 2.0], [0.779, 1.348, 2.0], [0.779, 4.045, 2.0], [0.779, 6.742, 2.0], [3.114, 2.697, 2.0], [3.114, 5.394, 2.0], [7.786, 0.0, 2.0], [5.45, 1.348, 2.0], [5.45, 4.045, 2.0], [-3.893, 6.742, 2.0], [-1.557, 2.697, 2.0], [-0.779, 4.045, 4.126], [-0.779, 6.742, 4.126], [1.557, 0.0, 4.126], [1.557, 2.697, 4.126], [1.557, 5.394, 4.126], [3.893, 1.348, 4.126], [3.893, 4.045, 4.126], [3.893, 6.742, 4.126], [6.228, 0.0, 4.126], [6.228, 2.697, 4.126], [-3.114, 5.394, 4.126], [-0.779, 1.348, 4.126], [-1.554, 5.391, 6.26], [3.111, -0.003, 6.256], [0.776, 1.345, 6.254], [0.775, 4.045, 6.261], [0.776, 6.737, 6.261], [3.115, 2.693, 6.261], [3.114, 5.393, 6.255], [7.785, -0.004, 6.255], [5.446, 1.35, 6.26], [5.447, 4.041, 6.261], [-3.896, 6.74, 6.255], [-1.558, 2.693, 6.256], [-0.774, 4.042, 8.422], [-0.784, 6.737, 8.422], [1.554, 0.002, 8.432], [1.552, 2.689, 8.402], [1.559, 5.402, 8.422], [3.887, 1.352, 8.422], [3.899, 4.052, 8.422], [3.894, 6.744, 8.43], [6.234, 0.002, 8.41], [6.226, 2.69, 8.422], [-3.116, 5.4, 8.41], [-0.775, 1.347, 8.432], [-1.584, 5.371, 10.46], [3.108, -0.001, 10.472], [0.767, 1.327, 10.464], [0.804, 4.023, 10.46], [0.785, 6.776, 10.465], [3.082, 2.708, 10.46], [3.118, 5.4, 10.471], [7.809, -0.009, 10.47], [5.444, 1.313, 10.46], [5.476, 4.067, 10.465], [-3.913, 6.758, 10.47], [-1.555, 2.691, 10.472], [2.32, 4.019, 12.118], [4.696, -0.008, 12.124], [-2.354, 4.063, 12.124]], "held_atoms": [0, 1, 2, 3, 4, 5, 6, 7, 8, 9, 10, 11, 12, 13, 14, 15, 16, 17, 18, 19, 20, 21, 22, 23], "kicked_atoms": [60], "direction_of_the_kick": [0, 0, 1], "moves_of_over_0.2_Å_by_the_end_of_the_trial_at_4.32_eV": {"F 60": [-0.01, -0.02, 2.75]}}, "notes_on_the_results": {"doubts": ["At 4.095 eV much binding remained where the trajectory stopped, 0.66 eV (16% of the kick). That usually means that the fragment still shares charge with the slab, which r²SCAN exaggerates. Any further loss to the slab is neglected.", "At 4.32 eV much binding remained where the trajectory stopped, 0.66 eV (15% of the kick). That usually means that the fragment still shares charge with the slab, which r²SCAN exaggerates. Any further loss to the slab is neglected."]}, "run_times": ["r²SCAN relaxation in VASP (63 atoms): 1,591 s on 32 vCPUs (AMD EPYC).", "single point in VASP (r²SCAN), 7 runs (62 to 63 atoms): 256 to 1,721 s each on 32 vCPUs (AMD EPYC, Intel Xeon).", "single points of a free atom or molecule in VASP, in several spin states (r²SCAN) (1 atoms): 45 s on 16 vCPUs (AMD EPYC).", "a leg of a r²SCAN trajectory in VASP, 7 runs (63 atoms): 4,459 to 9,513 s each on 32 vCPUs (AMD EPYC, Intel Xeon).", "single points in VASP (r²SCAN, r²SCAN+rVV10, PBEsol, RPBE), 2 runs (62 to 63 atoms): 431 to 480 s each on 32 vCPUs (AMD EPYC, Intel Xeon).", "single points of a free atom or molecule in VASP, in several spin states (r²SCAN, r²SCAN+rVV10, PBEsol, RPBE) (1 atoms): 59 s on 16 vCPUs (AMD EPYC).", "r²SCAN single point in VASP, with Bader's charges by critic2 (63 atoms): 317 s on 32 vCPUs (AMD EPYC)."]}